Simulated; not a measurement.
{"formula": "Cu3HfSe4", "space_group": "P-43m", "property": "orbital make-up of the electronic states", "method": {"name": "r²SCAN, with Löwdin's projections of the states", "program": "our DFT code", "known_error": "In our tests on 61 crystals, our DFT code and VASP agreed within 0.05 eV on a centre and 1 point on a share nine times in ten, but another choice of orbitals often changes a share by 10 to 60% of itself, and typically moves a centre by 0.1 eV, or by 0.3 for an early metal's d and 0.7 for a metal's p."}, "notes": ["Our DFT code projects the states on free atoms' orbitals, made orthogonal by Löwdin's method, and our own script averages over energy, so counts and shares are approximate.", "A shell's centre is the mean energy of the middle 80% of its filled states, over all its element's atoms, and its marks are the means around their 10% and 90% points. Its count includes its share of the bonds, so a formally empty shell has one too.", "Energies are from the Fermi level, and states are counted down to −12 eV, or −17 for Hf 5d and Se 4p. A shell may have gaps between its marks, so its centre is a mean and needn't be a level. Weight in a distant band can pull a mark far out, and the centre too.", "Densities of states are of both spins, and are converged to about 5%, except beside narrow peaks and in dips. Those at the Fermi level are averaged over about 0.1 eV, so beside a steep edge they take in its tail.", "The rest of the states lies in shells that aren't named, such as most elements' outer s, or in no orbital, as between the atoms. Most metals' empty p shells aren't projected on, so their neighbours' counts and shares take in part of that weight.", "These states are calculated without spin–orbit coupling, which would split Hf 5d and Se 4p."], "values": {"filled_shells": {"Cu 3d": {"electrons_per_atom": 9.7, "centre_eV": -2.04, "lower_mark_eV": -3.3, "upper_mark_eV": -0.9}, "Hf 5d": {"electrons_per_atom": 3.1, "centre_eV": null, "lower_mark_eV": null, "upper_mark_eV": -0.7}, "Se 4p": {"electrons_per_atom": 4.6, "centre_eV": -2.68, "lower_mark_eV": -4.5, "upper_mark_eV": -0.5}}, "states_at_the_fermi_level_per_eV_per_atom": 0.96, "mean_states_per_eV_per_atom_in_ranges_from_the_fermi_level": {"−1.5 to 0 eV": 1.29, "−0.3 to 0 eV": 1.23, "0 to 0.3 eV": 0.42, "0 to 1.5 eV": 0.085}, "shares_at_the_fermi_level_percent": {"Se 4p": 52, "Cu 3d": 38, "Hf 5d": 6, "the rest": 3}, "states_at_the_fermi_level_per_eV_per_atom_of_its_element": {"Cu 3d": 0.98, "Hf 5d": 0.48, "Se 4p": 1.01}}, "structure": {"cell": {"a": 5.69}, "sites": [["Cu", "3c", 0, 0.5, 0.5], ["Hf", "1b", 0.5, 0.5, 0.5], ["Se", "4e", 0.2445, 0.2445, 0.2445]], "relaxed_in": "r²SCAN", "starting_structure": "a calculated one from the Alexandria database"}, "ground_state": {"method": "r²SCAN", "program": "our DFT code", "energy_above_hull_meV_per_atom": 74, "magnetic_order": "none"}, "notes_on_the_results": {"notes": ["Part of Hf 5d lies far down, among the s bands, which pull its lower mark down to −9.0 eV, and can pull its centre too, which comes out at −2.76 eV, so neither is given as a value.", "Within 1.5 eV of the Fermi level the density of states, per eV and atom and averaged over about 0.1 eV, is highest (2.73) at −1.20 eV. It stays above half of that from −1.58 to −1.02 eV, which reaches beyond those 1.5 eV. Within 1.5 eV of the Fermi level it is lowest (0.000) at +1.45 eV."]}, "run_times": {"this_property": ["Our DFT code, r²SCAN single point with density of states (8 atoms, 6×6×6 k-mesh, 12×12×12 k-mesh for the density of states): 42 s on 4 vCPUs (AMD EPYC)."]}}